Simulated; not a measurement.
{"formula": "Na2MnGeO4", "space_group": "Pc", "property": "surface energy and band edges", "of": {"face": "(1 0 0)", "terminations": ["half a plane of Na, with O at 0.62 Å beneath it as cut", "half a plane of Na, with O at 0.95 Å beneath it as cut"]}, "method": {"name": "r²SCAN+U (U = 1.7 eV on Mn) on a slab", "program": "dft"}, "notes": ["The cut leaves half of one plane on each side, and a face that ends in a whole plane can have very different values.", "The cut breaks 11.7 Na–O (2.29 to 2.34 Å) and 3.9 Mn–O (2.03 Å) bonds per nm², for the two new faces together.", "The slab's two sides differ, so its energy and stress are their means, and any pair of numbers is in the order of the terminations.", "With a U, the d or f electrons at a face may have several states, and no other was sought.", "The slab is bare and stoichiometric. A learned potential (PET-OMat) chose its cut.", "The remaining notes are on the crystal's structure and ground state.", "In our tests on oxides of divalent Mn or Ni, the gap in r²SCAN with a U was mostly too narrow, by up to 1.8 eV.", "r²SCAN+U can choose the wrong magnetic order, or give one to a crystal that really has none."], "caution": "Some of these results are doubtful; see the notes after them.", "values": {"mean_surface_energy_J_per_m2": null, "ionisation_energy_eV": null, "electron_affinity_eV": null}, "structure": {"cell": {"a": 5.41, "b": 5.768, "c": 8.92, "beta": 127.16}, "sites": [["Na", "2a", 0, 0.1676, 0], ["Na", "2a", 0.2529, 0.3226, 0.7555], ["Mn", "2a", 0.7383, 0.32, 0.2478], ["Ge", "2a", 0.4872, 0.1813, 0.5021], ["O", "2a", 0.1435, 0.1995, 0.4823], ["O", "2a", 0.4131, 0.3004, 0.2967], ["O", "2a", 0.5941, 0.1125, 0.0217], ["O", "2a", 0.7799, 0.336, 0.7054]], "relaxed_in": "r²SCAN+U (U = 1.7 eV on Mn)", "starting_structure": "a calculated one from the Open Quantum Materials Database", "slab": {"atoms": 160, "thickness_A": 21.6, "surface_cell": {"a": 8.92, "b": 11.54, "gamma": 90.0}}}, "ground_state": {"method": "r²SCAN+U", "program": "dft", "energy_above_hull_meV_per_atom": 0, "magnetic_order": "antiferromagnetic"}, "notes_on_the_results": {"notes": ["As cut, the slab has an electric field inside, from a polar cut or from charge that passes between its sides, and it wasn't relaxed. Another termination of this face needn't have one. Such a field tilts a slab's levels, and makes its energy depend on its thickness. So its figures are unreliable, and none is given as a value."], "on_the_method": {"known_error": "None applies, since it gives no value."}}, "run_times": {"this_property": ["The learned potential PET-OMat, first guess at the structure, which DFT may not use (32 atoms): 11 s on 4 vCPUs (AMD EPYC).", "The learned potential PET-OMat, screening and relaxations of candidate slabs, 5 runs: from 2.1 min (at most 96 atoms, 1 face) to 7.8 min (at most 200 atoms, 5 faces) on 16 vCPUs, summing to 22 min.", "r²SCAN+U relaxation in a fixed cell, 4 runs (4 k-points, spin-polarised, cell with vacuum, 5 steps): from 33 s (64 atoms) to 4.2 min (160 atoms) on 16 vCPUs (AMD EPYC), summing to 8.1 min.", "r²SCAN+U single point, 22 runs (spin-polarised): from 26 s (32 atoms, 36 k-points) to 18 min (96 atoms, 36 k-points, cell with vacuum) on 16 vCPUs (AMD EPYC), summing to 1.9 h.", "r²SCAN+U single point, 2 runs (160 atoms, spin-polarised, cell with vacuum): 20 min (30 k-points) and 21 min (35 k-points) on 32 vCPUs (AMD EPYC).", "r²SCAN+U single point with band energies, 3 runs (spin-polarised): from 15 s (32 atoms, 16 k-points, bands at 1 k-point) to 13 min (160 atoms, 6 k-points, bands at 14 k-points, cell with vacuum) on 16 vCPUs (AMD EPYC), summing to 18 min.", "HSE06 single point, 3 runs (spin-polarised): from 47 s (32 atoms, 16 k-points) to 7.9 min (96 atoms, 4 k-points, cell with vacuum) on 16 vCPUs (AMD EPYC), summing to 11 min.", "Together these used 68 vCPU-hours.", "These runs were for 7 cuts of its faces together."]}}